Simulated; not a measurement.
{"formula": "CaCo2Ga3", "space_group": "Cmcm", "property": "electric field gradients and quadrupole couplings", "method": {"name": "r²SCAN", "program": "dft", "known_error": "In our tests on 74 crystals, none a known magnet or with a U, 83 quadrupole couplings lay typically 10% from the measured ones, but small ones can be far off, and in four salts with nearly degenerate d orbitals Fe's Mössbauer splittings were mostly 1.6 to 3 times too large."}, "notes": ["The gradients are for atoms at rest. Vzz is the tensor's principal value of largest size. A coupling is the size of eQVzz/h, for the isotope's tabulated quadrupole moment Q (Stone, IAEA, INDC(NDS)-0833, 2021). A site's number counts its element's sites in the structure's order.", "The gradients are those of the magnetic state, whose order, uneven filling of the orbitals or slight distortion can give a site a gradient or an asymmetry that the structure's symmetry forbids. Where it makes a site's atoms differ, the largest is given. An NQR line leaves out the hyperfine field of that order, which would split it.", "The remaining notes are on the crystal's structure and ground state.", "r²SCAN puts the magnetic metals Cr, Fe and Co too low in energy beside many of their compounds, so one that has been made can seem unstable, most of all where that element is among its competing phases.", "r²SCAN can give a metal moments that are too large, or that the real one lacks, and can choose the wrong order."], "caution": "Some of these results are doubtful; see the notes after them.", "values": {"sites": {"Ca": {"Vzz_1e21_V_per_m2": -2.17, "asymmetry": 0.34, "isotope": "43Ca", "quadrupole_coupling_size_MHz": 2.14, "highest_NQR_line_MHz": 0.454}, "Co": {"Vzz_1e21_V_per_m2": -1.13, "asymmetry": 0.36, "isotope": "59Co", "quadrupole_coupling_size_MHz": 11.5, "highest_NQR_line_MHz": 2.43}, "Ga1": {"Vzz_1e21_V_per_m2": -7.62, "asymmetry": 0.36, "Vzz_axis": "along a", "isotope": "69Ga", "quadrupole_coupling_size_MHz": 31.5, "highest_NQR_line_MHz": 16.1}, "Ga2": {"Vzz_1e21_V_per_m2": -9.88, "asymmetry": 0.45, "Vzz_axis": "at 34° to its shortest bond (to Co)", "isotope": "69Ga", "quadrupole_coupling_size_MHz": 40.8, "highest_NQR_line_MHz": 21.1}}}, "structure": {"cell": {"a": 9.813, "b": 8.093, "c": 4.949}, "sites": [["Ca", "4c", 0, 0.1635, 0.25], ["Co", "8e", 0.2862, 0, 0], ["Ga", "4c", 0, 0.5574, 0.25], ["Ga", "8g", 0.1922, 0.7724, 0.25]], "relaxed_in": "r²SCAN", "starting_structure": "a calculated one from the Materials Project"}, "ground_state": {"method": "r²SCAN", "program": "dft", "energy_above_hull_meV_per_atom": 25, "magnetic_order": "antiferromagnetic"}, "notes_on_the_results": {"notes": ["By Löwdin's projections, Ga1's p orbital along the axis of Vzz holds 0.90 electrons, and the two across it 0.77 each on average; Ga2's p orbital along the axis of Vzz holds 0.96 electrons, and the two across it 0.77 each on average. These counts move charge from anions to cations, so they compare only between sites with like neighbours, and to about 0.03 electron. In our tests an imbalance of under 0.2 electron followed the gradient poorly.", "At Ca and Co, a coarser mesh of k-points may change the gradient by up to a quarter, or by 0.04 × 10²¹ V/m² where it is small."]}, "run_times": {"this_property": ["r²SCAN single point with electric field gradients, 2 runs (24 atoms, spin-polarised): 50 s (240 k-points) and 80 s (480 k-points) on 16 vCPUs (AMD EPYC).", "r²SCAN single point (24 atoms, 216 k-points, spin-polarised): 68 s on 16 vCPUs (AMD EPYC).", "Together these used 53 vCPU-minutes."]}}